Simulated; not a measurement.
{"formula": "NiPt2In4", "space_group": "R-3m", "property": "electric field gradients and quadrupole couplings", "method": {"name": "r²SCAN", "program": "our DFT code", "known_error": "These runs use's own PAW data, which differ from the ground state's."}, "notes": ["The gradients are for atoms at rest. Vzz is the tensor's principal value of largest size. A coupling is the size of eQVzz/h, for the isotope's tabulated quadrupole moment Q (Stone, IAEA, INDC(NDS)-0833, 2021). A site's number counts its element's sites in the structure's order.", "Spin–orbit coupling is left out, which can move the gradients at and beside Pt and In. In our tests it moved some heavy elements' by next to nothing, and Bi's in Bi₂Se₃ by over half.", "At Ni, In1 and In2, a coarser mesh of k-points may change the gradient by up to a quarter, or by 0.04 × 10²¹ V/m² where it is small.", "We haven't compared a gradient at Pt with measurement, so the known error doesn't cover it."], "structure": {"cell": {"a": 4.245, "c": 27.33}, "sites": [["Ni", "3a", 0, 0, 0], ["Pt", "6c", 0, 0, 0.0931], ["In", "6c", 0, 0, 0.1989], ["In", "6c", 0, 0, 0.3764]], "relaxed_in": "r²SCAN", "starting_structure": "a calculated one from the Alexandria database"}, "values": {"sites": {"Ni": {"Vzz_1e21_V_per_m2": -5.1, "asymmetry": 0.0, "isotope": "61Ni", "quadrupole_coupling_size_MHz": 20.0, "highest_NQR_line_MHz": 9.99}, "Pt": {"Vzz_1e21_V_per_m2": -19.0, "asymmetry": 0.0, "Vzz_axis": "along c (towards a neighbouring Ni)"}, "In1": {"Vzz_1e21_V_per_m2": -0.77, "asymmetry": 0.0, "isotope": "115In", "quadrupole_coupling_size_MHz": 14.4, "highest_NQR_line_MHz": 2.41}, "In2": {"Vzz_1e21_V_per_m2": 8.67, "asymmetry": 0.0, "isotope": "115In", "quadrupole_coupling_size_MHz": 162, "highest_NQR_line_MHz": 27.0}}}, "ground_state": {"method": "r²SCAN", "program": "our DFT code", "energy_above_hull_meV_per_atom": 118, "magnetic_order": "none"}, "notes_on_the_results": {"notes": ["By Löwdin's projections in our DFT code, Pt's d orbitals hold 9.11 electrons, and dxy + dx²−y² − (dxz + dyz)/2 − dz² is +0.04, with z along the axis of Vzz. These counts move charge from anions to cations, so they compare only between sites with like neighbours, and to about 0.03 electron. A positive imbalance makes Vzz more positive, but uneven p orbitals, which aren't counted, often outweigh it.", "The gradient at Pt is what is left of large parts that cancel.", "The gradient at Ni is less sure than the known error says. In our repeats of gradients over 0.3 × 10²¹ V/m² that passed our other checks, our DFT code's and VASP's sizes differed by over a quarter at 17 of 48 sites of Ni, against 4% of the sites of most other elements."]}, "run_times": {"this_property": ["Our DFT code, r²SCAN single point with electric field gradients (7 atoms, 3,267 k-points): 37 s on 4 vCPUs (Intel Xeon).", "Our DFT code, r²SCAN single point with electric field gradients on a coarser k-mesh as a check (7 atoms, 1,350 k-points): 27 s on 4 vCPUs (Intel Xeon).", "Our DFT code, r²SCAN single point (7 atoms, 722 k-points): 44 s on 4 vCPUs (Intel Xeon).", "Together these used 7.2 vCPU-minutes."]}}